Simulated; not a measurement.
{"formula": "K2Sb2Se3S", "space_group": "P1", "property": "spin–orbit splittings at the band edges", "method": {"name": "r²SCAN with spin–orbit coupling", "program": "dft", "known_error": "In our tests on 11 semiconductors with no atom heavier than tellurium, r²SCAN's split-off energies were typically 5% under the measured ones (in Carrier and Wei, arXiv:cond-mat/0403409), while its gaps are usually too narrow, and its spin splittings have had only one test against measurement (Sakano et al., arXiv:1205.3005)."}, "notes": ["The bands, and so the gap, were made self-consistent with spin–orbit coupling, with no atom moved.", "Coordinates of k are in the reciprocal axes of the conventional cell.", "The remaining notes are on the crystal's structure and ground state.", "The gap in r²SCAN+rVV10 is typically 20 to 30% too narrow, by our tests."], "structure": {"cell": {"a": 6.388, "b": 6.49, "c": 7.116, "alpha": 112.49, "beta": 110.37, "gamma": 91.81}, "sites": [["K", "1a", 0, 0, 0], ["K", "1a", 0.2932, 0.7183, 0.5099], ["Sb", "1a", 0.5618, 0.4598, 0.0246], ["Sb", "1a", 0.7442, 0.2726, 0.511], ["Se", "1a", 0.3568, 0.238, 0.5483], ["Se", "1a", 0.5165, 0.0701, 0.0382], ["Se", "1a", 0.9479, 0.4959, 0.9896], ["S", "1a", 0.7802, 0.6346, 0.4853]], "relaxed_in": "r²SCAN+rVV10", "starting_structure": "a calculated one from the Open Quantum Materials Database"}, "values": {"r²SCAN_gap_without_the_coupling_eV": 1.46, "r²SCAN_gap_with_the_coupling_eV": 1.41, "valence_top_at": "near k = (−0.5, 0.49, 0.01)", "conduction_bottom_at": "near k = (0.48, −0.52, 0.28)", "valence_spin_splitting_meV": 2, "valence_spin_splitting_coefficient_α_eV_Å": 0.1, "conduction_spin_splitting_meV": 15}, "ground_state": {"method": "r²SCAN+rVV10", "program": "dft", "energy_above_hull_meV_per_atom": 6, "magnetic_order": "none"}, "notes_on_the_results": {"notes": ["Without the coupling, neither edge is a threefold level that lies clear of the other bands, so no split-off energy is given.", "Spins at the valence edge: the band's two branches lie 2.0 meV apart. The edge lies 0.012 Å⁻¹ from the zone-boundary point k = (0.5, −0.5, 0), where time reversal makes them meet, and under 1 meV higher than the band there. Near that point they part by 2αk, with a linear coefficient α of 0.10 eV Å roughly along [2 −3 1], under 0.05 roughly along [1 2 3], and next to nothing at right angles to both. The spins mix Rashba's pattern with a radial one. Their component along any one axis makes up at most 86% of their squared length, with each direction of k weighted by its splitting squared. Rashba's pattern makes up 51% of the spins' squared length, with the same weights.", "Spins at the conduction edge: the band's two branches lie 15 meV apart, with their spins roughly along [3 0 1]. The edge is a valley away from the k-points at which time reversal makes them meet, so it has no linear coefficient. Of such points the band comes nearest to the edge at the zone-boundary point k = (0.5, 0.5, −0.5), 44 meV higher, near which its branches part by 2αk, with α of 0.16 eV Å roughly along [1 1 0], 0.08 roughly along [2 0 3], and next to nothing at right angles to both."]}, "run_times": {"this_property": ["r²SCAN single point (8 atoms, 48 k-points): 11 s on 4 vCPUs (Intel Xeon).", "r²SCAN single point (8 atoms, 180 k-points): 18 s on 16 vCPUs (Intel Xeon).", "r²SCAN single point with band energies, 2 runs (8 atoms, 48 k-points): 7 s (bands at 125 k-points) and 19 s (bands at 156 k-points) on 16 vCPUs.", "r²SCAN single point with band energies, 2 runs (8 atoms, 48 k-points): 30 s (bands at 15 k-points) and 32 s (bands at 45 k-points) on 4 vCPUs (Intel Xeon).", "r²SCAN+SOC single point with band energies (8 atoms, 48 k-points, with a search for the band edges over many further k-points): 61 s on 16 vCPUs (Intel Xeon).", "Together these used 33 vCPU-minutes."]}}